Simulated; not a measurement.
{"material": "amorphous SiO₂/largely crystalline HfO₂ with an oxide layer of 50% Mo and 50% Ti", "family": "dipole layers between amorphous silica and largely crystalline hafnia", "design": {"dopant": "Mo", "codopant": "Ti", "share": 50}, "added_cations_1e14_per_cm2": {"Mo": 3.63, "Ti": 3.63}, "method": "Learned potentials made this structure. NEP89 quenched the two films, and PET-MAD relaxed them, and then, with every mass set to 25 u, melted the middle of the stack at 5000 K, held it at 3200 K for 4.5 ps, cooled it to 1400 K in 9 ps and then to 100 K, and relaxed it. r²SCAN at 500 eV (PAW, Γ point, dipole correction) then relaxed it for up to 12 steps, towards 0.12 eV/Å. Atoms tagged 0 stayed where the potentials put them, and those tagged 2 moved as one body. The undoped stacks' and crystalline oxides' values were calculated beforehand in the DFT code, with the same PAW files. A threshold shift is the vacuum step of a blank, which is the same stack with a layer of HfO₂, less this stack's.", "check_against_measurements": "This method missed its check: for six elements, differences between mean shifts were 0.32 V off, where 0.25 was allowed and predicting no change gives 0.44. That supports a large change's direction, and not its size. The other quantities are unchecked. No measured shift was compared for Mo. Measured with Ti alone, in other stacks: about +0.25 V for 1 nm of its oxide (Maeng et al., Applied Physics Letters 96, 082905, 2010).", "limits": "There is no silicon channel, gate metal or fixed charge, and the layer was put at the interface by hand. The potentials have no explicit long-range electrostatics. PET-MAD's energies favour large dipoles more than r²SCAN's do, so it probably exaggerates differences between layers. The slab's free faces can set its gap. The melt's height is fixed by an assumed volume for each oxide, which the added thickness mostly repeats.", "note": "This is one small glass. Its step scatters from glass to glass by 0.6 to 1.2 V, depending on the layer, so only the mean of many is a prediction. A state's shares are as the DFT code divides it among the atoms, and another division would give other shares.", "zero_of_the_shifts": "The blank only adds HfO₂ to HfO₂, which should shift nothing, yet its vacuum step lies 0.26 ± 0.05 V from that of the stack with no layer, for an unknown cause. So the zero of these shifts is unsure by about that much, and those from the blank were mostly more negative than the measured ones.", "threshold_shift_of_all_cells_V": {"mean": -0.268, "standard_error": 0.067, "cells": 127, "mean_from_the_stack_with_no_layer": -0.002}, "r2SCAN": {"vacuum_step_hafnia_less_silica_eV": -1.168, "slab_gap_eV": 2.15, "highest_filled_state_shares": {"Si": 0.0, "O": 0.96, "Hf": 0.04, "Ti": 0.0, "Mo": 0.0}, "lowest_empty_state_shares": {"Si": 0.0, "O": 0.33, "Hf": 0.03, "Ti": 0.07, "Mo": 0.56}, "threshold_shift_V": -0.433, "largest_force_left_eV_per_angstrom": 0.095, "dopants": {"Mo": {"effective_coordination_number": 4.12, "oxygen_bond_angstrom": 1.797, "share_of_its_oxygens_on_Si": 0.17, "share_of_its_oxygens_on_Hf": 0.33}, "Ti": {"effective_coordination_number": 4.38, "oxygen_bond_angstrom": 1.879, "share_of_its_oxygens_on_Si": 0.33, "share_of_its_oxygens_on_Hf": 0.33}}, "Si_O_Si_bridges": 42, "oxygens_on_one_Si": 12, "O_O_bonds": 0}, "structure_from_the_learned_potentials": {"cell_angstrom": [10.5, 10.5, 30.0], "elements": "Si Si Si Si O Si O O O O O O O O Si O Si O O O O Si Si O Si O Si Si O Si O Si O O Si O O Si Si O Si O O O Si O Si O O O O O O O O Si O O O Si O O O O O O Si O O O Si O O O O Hf Hf Hf O O Hf O Hf O Hf O O Hf O O Hf Hf O O Hf Hf O O Hf Hf O O O O Hf O O Hf O Hf O O Hf O O O O O O O Hf O O O O Hf Hf O O O O O Hf Hf O O O O O O O O Hf Hf Ti Mo O O O Mo O O O O O O O Ti O O O O Ti O O Mo O O Mo Ti O O", "tags": "1011010101001010100110011001000000101001000111001101111100101101010111101222222221111221111221211111112211122121212122121112112122111222121222221111111111111111111111111111", "positions_angstrom": [[3.978, 2.605, 13.962], [0.029, 0.477, 6.307], [6.284, 2.205, 11.77], [2.769, 1.49, 10.115], [0.359, 4.674, 5.668], [8.935, 2.896, 11.515], [9.82, 3.483, 7.69], [8.688, 9.244, 12.341], [0.684, 6.24, 7.877], [9.554, 4.57, 19.049], [0.181, 1.954, 5.655], [3.672, 9.9, 7.959], [10.46, 7.498, 10.046], [10.15, 7.222, 5.678], [4.773, 3.668, 9.607], [7.643, 7.976, 5.756], [10.346, 6.111, 9.235], [6.54, 6.491, 7.554], [8.519, 3.264, 5.387], [6.862, 0.677, 11.656], [9.361, 1.325, 11.756], [5.299, 6.483, 8.566], [2.772, 0.63, 7.357], [6.722, 4.812, 14.771], [8.342, 0.022, 11.437], [7.267, 3.893, 7.609], [9.726, 9.904, 8.828], [3.893, 0.168, 15.885], [4.418, 3.445, 8.058], [9.18, 8.419, 6.183], [9.658, 9.838, 5.507], [4.358, 3.107, 6.488], [4.987, 6.878, 5.476], [2.139, 1.494, 8.586], [0.484, 5.115, 11.899], [1.559, 10.446, 6.515], [8.634, 7.684, 20.201], [0.732, 6.16, 6.247], [6.57, 6.749, 5.966], [5.073, 8.028, 9.254], [3.713, 6.039, 6.138], [9.44, 8.628, 7.802], [3.912, 6.239, 7.742], [5.961, 2.789, 10.284], [3.86, 9.177, 9.394], [4.823, 6.578, 14.01], [8.556, 4.02, 8.564], [9.779, 0.637, 7.751], [5.042, 2.324, 12.767], [1.151, 8.672, 12.034], [2.232, 6.563, 5.746], [7.548, 3.122, 12.304], [5.265, 5.254, 9.678], [8.514, 10.137, 9.87], [8.673, 3.222, 9.965], [1.134, 8.557, 10.451], [7.074, 5.351, 5.316], [8.817, 5.601, 8.887], [9.935, 6.217, 12.455], [9.993, 3.36, 6.078], [0.548, 5.072, 10.279], [3.756, 0.125, 10.28], [3.708, 4.437, 5.79], [0.615, 9.861, 9.633], [3.584, 1.677, 6.399], [1.937, 5.258, 12.564], [7.146, 3.866, 5.984], [3.481, 2.968, 10.337], [2.612, 8.247, 9.876], [2.446, 2.265, 13.571], [4.556, 7.836, 16.518], [5.812, 2.971, 5.754], [4.507, 4.989, 21.078], [0.703, 6.627, 24.631], [7.706, 6.626, 24.624], [4.206, 0.008, 23.154], [5.955, 2.672, 24.254], [7.705, 0.01, 23.155], [5.955, 4.143, 22.861], [9.458, 6.671, 22.668], [9.454, 2.672, 24.261], [8.031, 0.002, 20.91], [4.798, 9.846, 19.322], [6.838, 2.428, 17.51], [1.883, 8.389, 18.383], [5.957, 6.67, 22.668], [9.456, 4.143, 22.87], [4.895, 2.461, 17.989], [5.855, 8.093, 19.892], [0.683, 0.185, 13.511], [7.565, 8.096, 18.478], [7.706, 5.257, 23.151], [7.701, 3.82, 24.681], [2.565, 10.115, 19.152], [0.706, 5.259, 23.157], [7.701, 4.149, 18.369], [5.861, 3.926, 19.33], [3.657, 2.487, 19.905], [9.812, 3.436, 20.77], [2.23, 1.06, 20.544], [10.337, 8.429, 14.434], [3.48, 6.643, 16.254], [2.452, 1.423, 22.672], [2.454, 9.396, 22.87], [7.788, 0.887, 18.879], [0.813, 2.423, 20.209], [4.197, 0.603, 17.46], [0.703, 0.01, 23.157], [5.957, 1.42, 22.671], [6.05, 6.122, 20.497], [2.452, 6.674, 22.673], [1.521, 6.31, 18.452], [4.205, 5.258, 23.152], [8.367, 9.232, 16.42], [4.207, 6.624, 24.627], [6.108, 7.279, 16.377], [9.454, 9.394, 22.865], [4.206, 3.817, 24.68], [4.091, 0.04, 21.08], [5.956, 9.392, 22.864], [5.29, 2.914, 20.927], [6.554, 9.858, 18.208], [7.645, 5.117, 21.084], [0.705, 1.377, 24.632], [0.443, 5.154, 21.055], [10.239, 6.409, 19.69], [2.455, 2.672, 24.257], [3.935, 4.169, 14.342], [7.704, 9.068, 24.682], [0.702, 9.07, 24.682], [0.555, 10.464, 21.079], [5.829, 1.279, 19.633], [2.322, 5.075, 17.055], [2.454, 7.922, 24.258], [4.206, 9.067, 24.681], [0.706, 3.82, 24.684], [2.402, 7.632, 14.088], [7.706, 1.377, 24.631], [0.641, 8.209, 19.916], [4.204, 1.375, 24.626], [2.455, 4.144, 22.868], [9.455, 1.423, 22.674], [5.956, 7.92, 24.254], [9.454, 7.921, 24.254], [9.529, 9.428, 20.566], [6.481, 6.454, 14.564], [3.99, 8.306, 18.015], [6.997, 6.08, 18.614], [7.284, 7.062, 13.026], [2.035, 9.325, 13.676], [9.112, 9.771, 18.824], [0.728, 8.677, 16.853], [8.58, 6.905, 15.049], [10.29, 2.41, 14.752], [3.869, 3.94, 17.304], [2.402, 10.266, 15.416], [8.162, 2.655, 19.861], [0.88, 1.789, 12.863], [1.562, 5.245, 15.242], [1.028, 3.434, 17.173], [3.444, 9.876, 12.96], [8.769, 4.138, 16.53], [9.083, 7.633, 13.185], [1.586, 1.473, 11.207], [4.416, 1.558, 15.174], [9.607, 8.1, 16.113], [4.682, 9.24, 15.678], [10.261, 3.61, 12.204], [10.013, 2.863, 16.411], [2.868, 5.711, 14.112], [9.319, 7.081, 17.691], [9.346, 1.567, 17.422]]}, "structure_after_r2SCAN": {"cell_angstrom": [10.5, 10.5, 30.0], "elements": "Si Si Si Si O Si O O O O O O O O Si O Si O O O O Si Si O Si O Si Si O Si O Si O O Si O O Si Si O Si O O O Si O Si O O O O O O O O Si O O O Si O O O O O O Si O O O Si O O O O Hf Hf Hf O O Hf O Hf O Hf O O Hf O O Hf Hf O O Hf Hf O O Hf Hf O O O O Hf O O Hf O Hf O O Hf O O O O O O O Hf O O O O Hf Hf O O O O O Hf Hf O O O O O O O O Hf Hf Ti Mo O O O Mo O O O O O O O Ti O O O O Ti O O Mo O O Mo Ti O O", "tags": "1011010101001010100110011001000000101001000111001101111100101101010111101222222221111221111221211111112211122121212122121112112122111222121222221111111111111111111111111111", "positions_angstrom": [[3.968, 2.432, 13.983], [0.029, 0.477, 6.307], [6.26, 2.129, 11.761], [2.766, 1.483, 10.115], [0.359, 4.674, 5.668], [8.92, 2.818, 11.495], [9.82, 3.483, 7.69], [8.651, 9.156, 12.319], [0.684, 6.24, 7.877], [9.532, 4.251, 19.01], [0.181, 1.954, 5.655], [3.672, 9.9, 7.959], [10.453, 7.465, 10.036], [10.15, 7.222, 5.678], [4.766, 3.657, 9.609], [7.643, 7.976, 5.756], [10.35, 6.081, 9.228], [6.54, 6.491, 7.554], [8.519, 3.264, 5.387], [6.834, 0.601, 11.629], [9.342, 1.24, 11.728], [5.299, 6.483, 8.566], [2.772, 0.63, 7.357], [6.72, 4.603, 14.636], [8.313, -0.056, 11.422], [7.267, 3.893, 7.609], [9.726, 9.904, 8.828], [3.893, -0.076, 15.846], [4.418, 3.445, 8.058], [9.18, 8.419, 6.183], [9.658, 9.838, 5.507], [4.358, 3.107, 6.488], [4.987, 6.878, 5.476], [2.139, 1.494, 8.586], [0.501, 4.999, 11.858], [1.559, 10.446, 6.515], [8.65, 7.321, 20.123], [0.732, 6.16, 6.247], [6.57, 6.749, 5.966], [5.07, 8.027, 9.256], [3.713, 6.039, 6.138], [9.44, 8.628, 7.802], [3.912, 6.239, 7.742], [5.936, 2.751, 10.29], [3.859, 9.175, 9.391], [4.832, 6.402, 13.931], [8.556, 4.02, 8.564], [9.779, 0.637, 7.751], [5.02, 2.205, 12.767], [1.148, 8.557, 12.013], [2.232, 6.563, 5.746], [7.536, 3.026, 12.296], [5.267, 5.243, 9.675], [8.493, 10.089, 9.85], [8.655, 3.199, 9.957], [1.128, 8.518, 10.427], [7.074, 5.351, 5.316], [8.817, 5.601, 8.887], [9.972, 6.114, 12.423], [9.993, 3.36, 6.078], [0.552, 5.013, 10.238], [3.752, 0.12, 10.281], [3.708, 4.437, 5.79], [0.602, 9.844, 9.651], [3.584, 1.677, 6.399], [1.965, 5.102, 12.508], [7.146, 3.866, 5.984], [3.468, 2.965, 10.337], [2.609, 8.238, 9.855], [2.427, 2.11, 13.615], [4.565, 7.573, 16.442], [5.812, 2.971, 5.754], [4.486, 4.636, 21.051], [0.673, 6.279, 24.604], [7.677, 6.278, 24.596], [4.176, -0.34, 23.126], [5.926, 2.324, 24.226], [7.676, -0.338, 23.128], [5.926, 3.795, 22.834], [9.428, 6.323, 22.641], [9.425, 2.324, 24.233], [8.006, -0.366, 20.869], [4.809, 9.517, 19.301], [6.819, 2.102, 17.474], [1.894, 8.087, 18.33], [5.927, 6.322, 22.641], [9.427, 3.795, 22.842], [4.874, 2.155, 17.968], [5.839, 7.755, 19.864], [0.686, 0.037, 13.462], [7.559, 7.742, 18.428], [7.676, 4.91, 23.123], [7.672, 3.472, 24.654], [2.57, 9.801, 19.109], [0.676, 4.912, 23.129], [7.684, 3.819, 18.346], [5.853, 3.575, 19.313], [3.651, 2.137, 19.875], [9.778, 3.123, 20.749], [2.217, 0.719, 20.519], [10.322, 8.275, 14.388], [3.5, 6.37, 16.158], [2.423, 1.075, 22.644], [2.425, 9.048, 22.842], [7.786, 0.55, 18.812], [0.797, 2.109, 20.256], [4.199, 0.3, 17.426], [0.674, -0.338, 23.129], [5.928, 1.072, 22.643], [6.02, 5.773, 20.456], [2.422, 6.326, 22.645], [1.532, 5.992, 18.35], [4.176, 4.91, 23.125], [8.38, 9.042, 16.386], [4.178, 6.277, 24.599], [6.121, 7.036, 16.297], [9.425, 9.046, 22.837], [4.177, 3.469, 24.652], [4.075, -0.294, 21.054], [5.927, 9.044, 22.837], [5.281, 2.563, 20.904], [6.556, 9.513, 18.178], [7.602, 4.746, 21.046], [0.675, 1.029, 24.604], [0.41, 4.847, 21.017], [10.281, 6.07, 19.6], [2.426, 2.324, 24.229], [3.924, 3.987, 14.405], [7.674, 8.72, 24.654], [0.673, 8.722, 24.655], [0.546, 10.105, 21.044], [5.829, 0.94, 19.6], [2.334, 4.783, 16.947], [2.425, 7.574, 24.23], [4.176, 8.719, 24.653], [0.676, 3.472, 24.656], [2.391, 7.465, 14.052], [7.676, 1.029, 24.603], [0.649, 7.88, 19.839], [4.175, 1.027, 24.598], [2.426, 3.796, 22.84], [9.425, 1.075, 22.647], [5.926, 7.572, 24.226], [9.425, 7.573, 24.227], [9.514, 9.084, 20.531], [6.498, 6.25, 14.454], [4.012, 8.001, 17.95], [6.964, 5.738, 18.567], [7.295, 6.868, 12.916], [2.04, 9.162, 13.637], [9.126, 9.468, 18.795], [0.724, 8.416, 16.822], [8.547, 6.75, 14.957], [10.203, 2.205, 14.637], [3.862, 3.647, 17.291], [2.386, 10.064, 15.384], [8.176, 2.299, 19.807], [0.865, 1.659, 12.867], [1.528, 5.068, 15.164], [1.006, 3.176, 17.05], [3.454, 9.702, 12.923], [8.727, 3.834, 16.499], [9.067, 7.512, 13.128], [1.579, 1.443, 11.2], [4.411, 1.33, 15.151], [9.6, 7.902, 16.058], [4.652, 8.985, 15.611], [10.255, 3.519, 12.169], [9.978, 2.582, 16.329], [2.867, 5.543, 14.077], [9.28, 6.793, 17.581], [9.352, 1.266, 17.336]]}, "run_times": ["melt and quench of 2 cells with the learned potential PET-MAD, 64 runs (172 atoms): 2,129 to 6,232 s each on 4 vCPUs (AMD EPYC, Intel Xeon).", "r²SCAN relaxation, 128 runs (172 atoms): 163 to 1,168 s each on 16 vCPUs (AMD EPYC, Intel Xeon).", "HSE06 single point, 4 runs (172 atoms): 788 to 1,011 s each on 16 vCPUs (AMD EPYC)."]}